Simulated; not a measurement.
{"formula": "Sr4Al6O12(SO4)", "space_group": "I-43m", "property": "phonon spectrum", "method": {"name": "harmonic phonons by finite displacements in r²SCAN", "program": "Our DFT code for the forces and phonopy 4.13 for the interpolation, with our own scripts for the force constants and sums", "known_error": "In our tests of r²SCAN, 11 of 136 crystals with a measured structure had an imaginary mode, and in 7 crystals whose lowest mode was at 20i to 73i cm⁻¹, VASP's lay within 9 cm⁻¹ of it."}, "notes": ["The force constants are from frozen waves at 3 distinct wavevectors, on a superlattice that is at least 16 Å across.", "The LO–TO splitting is from Born charges and ε∞ found by perturbation theory in our DFT code with r²SCAN.", "The optical frequencies at Γ are without the shift of the longitudinal modes.", "The zone's boundary is listed only where a wave doubles the cell.", "The dispersion's lines are in the reciprocal axes of the conventional cell, and run from Γ up to the wave that doubles the primitive cell. A point with * is interpolated, which is least sure for the lowest branches, and can make a real mode imaginary. At ζ = 0 the longitudinal modes have their shift for that direction.", "A negative frequency is an imaginary one.", "The remaining notes are on the crystal's structure and ground state.", "The gap in r²SCAN is typically 20 to 30% too narrow, by our tests."], "caution": "Some of these results are doubtful; see the notes after them.", "values": {"has_imaginary_modes": true, "most_imaginary_frequency_cm-1": -62, "most_imaginary_at": "N", "highest_frequency_cm-1": 1155, "optical_frequencies_at_gamma_cm-1": [-53, -53, -53, 82, 82, 82, 96, 122, 122, 123, 123, 123, 134, 134, 134, 147, 154, 154, 154, 158, 158, 158, 166, 166, 166, 190, 231, 231, 231, 294, 294, 294, 333, 333, 373, 378, 378, 378, 380, 380, 380, 380, 380, 380, 401, 401, 425, 425, 482, 482, 510, 510, 510, 603, 603, 603, 618, 618, 618, 675, 675, 675, 844, 887, 887, 887, 922, 922, 922, 943, 943, 970, 970, 970, 1029, 1124, 1124, 1124], "highest_longitudinal_frequency_at_gamma_cm-1": 1155, "frequencies_at_zone_boundary_cm-1": {"N": [-62, -53, -51, 27, 44, 66, 73, 89, 93, 109, 116, 116, 125, 133, 140, 142, 144, 146, 146, 153, 156, 165, 169, 174, 174, 210, 217, 220, 224, 226, 245, 246, 256, 270, 287, 305, 309, 313, 323, 367, 371, 372, 376, 383, 393, 395, 408, 411, 414, 422, 422, 457, 473, 540, 560, 579, 587, 598, 603, 608, 610, 610, 658, 679, 685, 862, 869, 886, 921, 922, 922, 932, 953, 954, 962, 973, 974, 1029, 1125, 1130, 1149], "H": [-53, -53, -53, 29, 29, 29, 89, 89, 89, 114, 114, 114, 153, 156, 156, 156, 159, 159, 166, 166, 166, 188, 188, 188, 228, 228, 228, 237, 237, 237, 243, 243, 247, 247, 247, 301, 301, 301, 313, 313, 351, 351, 351, 381, 381, 406, 406, 406, 406, 423, 423, 434, 557, 566, 566, 566, 596, 596, 596, 610, 610, 610, 662, 662, 662, 886, 886, 886, 922, 922, 922, 925, 932, 932, 978, 978, 978, 1030, 1137, 1137, 1137]}, "dispersion_cm-1": {"(ζ, 0, 0)": {"ζ = 0": [-53, -53, -53, 0, 0, 0, 82, 82, 83, 96, 122, 122, 123, 123, 123, 134, 134, 142, 147, 154, 154, 154, 158, 158, 158, 166, 166, 190, 201, 231, 231, 231, 294, 294, 294, 333, 333, 373, 378, 378, 379, 380, 380, 380, 380, 380, 401, 401, 425, 425, 428, 482, 482, 510, 510, 510, 603, 603, 610, 618, 618, 627, 675, 675, 676, 844, 887, 887, 922, 922, 922, 943, 943, 948, 970, 970, 970, 1029, 1124, 1124, 1155], "ζ = 1/2*": [-59, -59, -49, 41, 41, 51, 91, 91, 104, 114, 117, 117, 119, 137, 144, 145, 145, 149, 159, 160, 160, 169, 170, 170, 178, 183, 183, 198, 208, 233, 233, 268, 277, 277, 285, 301, 303, 344, 344, 357, 357, 368, 382, 384, 392, 395, 402, 402, 412, 417, 425, 429, 521, 539, 539, 568, 602, 602, 606, 610, 610, 610, 669, 670, 670, 858, 886, 886, 922, 922, 922, 930, 933, 958, 968, 974, 974, 1029, 1130, 1130, 1146], "ζ = 1": [-53, -53, -53, 29, 29, 29, 89, 89, 89, 114, 114, 114, 153, 156, 156, 156, 159, 159, 166, 166, 166, 188, 188, 188, 228, 228, 228, 237, 237, 237, 243, 243, 247, 247, 247, 301, 301, 301, 313, 313, 351, 351, 351, 381, 381, 406, 406, 406, 406, 423, 423, 434, 557, 566, 566, 566, 596, 596, 596, 610, 610, 610, 662, 662, 662, 886, 886, 886, 922, 922, 922, 925, 932, 932, 978, 978, 978, 1030, 1137, 1137, 1137]}, "(ζ, ζ, 0)": {"ζ = 0": [-53, -53, -53, 0, 0, 0, 82, 82, 83, 96, 122, 122, 123, 123, 123, 134, 134, 142, 147, 154, 154, 154, 158, 158, 158, 166, 166, 190, 201, 231, 231, 231, 294, 294, 294, 333, 333, 373, 378, 378, 379, 380, 380, 380, 380, 380, 401, 401, 425, 425, 428, 482, 482, 510, 510, 510, 603, 603, 610, 618, 618, 627, 675, 675, 676, 844, 887, 887, 922, 922, 922, 943, 943, 948, 970, 970, 970, 1029, 1124, 1124, 1155], "ζ = 1/4*": [-58, -54, -53, 37, 37, 48, 79, 81, 100, 107, 114, 117, 125, 128, 134, 139, 140, 141, 149, 153, 156, 158, 161, 166, 169, 176, 177, 201, 205, 230, 232, 252, 280, 281, 294, 312, 320, 348, 359, 368, 372, 374, 377, 382, 390, 396, 404, 405, 418, 423, 424, 462, 475, 525, 534, 549, 601, 603, 610, 612, 613, 616, 667, 676, 681, 850, 881, 887, 922, 922, 922, 936, 947, 953, 967, 971, 972, 1029, 1125, 1127, 1152], "ζ = 1/2": [-62, -53, -51, 27, 44, 66, 73, 89, 93, 109, 116, 116, 125, 133, 140, 142, 144, 146, 146, 153, 156, 165, 169, 174, 174, 210, 217, 220, 224, 226, 245, 246, 256, 270, 287, 305, 309, 313, 323, 367, 371, 372, 376, 383, 393, 395, 408, 411, 414, 422, 422, 457, 473, 540, 560, 579, 587, 598, 603, 608, 610, 610, 658, 679, 685, 862, 869, 886, 921, 922, 922, 932, 953, 954, 962, 973, 974, 1029, 1125, 1130, 1149]}, "(ζ, ζ, ζ)": {"ζ = 0": [-53, -53, -53, 0, 0, 0, 82, 82, 83, 96, 122, 122, 123, 123, 123, 134, 134, 142, 147, 154, 154, 154, 158, 158, 158, 166, 166, 190, 201, 231, 231, 231, 294, 294, 294, 333, 333, 373, 378, 378, 379, 380, 380, 380, 380, 380, 401, 401, 425, 425, 428, 482, 482, 510, 510, 510, 603, 603, 610, 618, 618, 627, 675, 675, 676, 844, 887, 887, 922, 922, 922, 943, 943, 948, 970, 970, 970, 1029, 1124, 1124, 1155], "ζ = 1/2*": [-55, -55, -55, 49, 49, 49, 96, 96, 105, 105, 105, 114, 141, 141, 141, 142, 142, 157, 160, 160, 160, 166, 166, 166, 185, 185, 190, 190, 190, 237, 237, 237, 291, 291, 291, 322, 325, 325, 325, 343, 351, 351, 351, 396, 396, 396, 410, 410, 425, 425, 450, 450, 450, 559, 559, 559, 596, 596, 596, 611, 611, 611, 656, 656, 713, 870, 870, 870, 920, 923, 923, 953, 953, 953, 963, 963, 963, 1030, 1135, 1135, 1135], "ζ = 3/4*": [-56, -56, -53, 34, 34, 52, 95, 95, 106, 108, 108, 110, 135, 140, 140, 150, 150, 153, 158, 158, 165, 172, 172, 176, 199, 199, 211, 214, 214, 235, 235, 250, 265, 281, 281, 303, 303, 315, 333, 333, 339, 378, 378, 386, 392, 401, 401, 411, 411, 421, 424, 424, 513, 558, 558, 585, 585, 597, 597, 609, 609, 609, 661, 661, 687, 873, 873, 881, 921, 922, 922, 934, 945, 945, 970, 970, 978, 1029, 1128, 1139, 1139], "ζ = 1": [-53, -53, -53, 29, 29, 29, 89, 89, 89, 114, 114, 114, 153, 156, 156, 156, 159, 159, 166, 166, 166, 188, 188, 188, 228, 228, 228, 237, 237, 237, 243, 243, 247, 247, 247, 301, 301, 301, 313, 313, 351, 351, 351, 381, 381, 406, 406, 406, 406, 423, 423, 434, 557, 566, 566, 566, 596, 596, 596, 610, 610, 610, 662, 662, 662, 886, 886, 886, 922, 922, 922, 925, 932, 932, 978, 978, 978, 1030, 1137, 1137, 1137]}}, "density_of_states": {"bin_width_cm-1": 100, "percent_of_modes": [7, 22, 11, 13, 8, 6, 9, 0, 4, 11, 1, 4], "percent_imaginary": 3.7}, "mean_frequency_cm-1": null, "zero_point_energy_meV_per_atom": null, "vibrational_entropy_J_per_K_mol_atoms": null, "isochoric_heat_capacity_J_per_K_mol_atoms": null}, "structure": {"cell": {"a": 9.494}, "sites": [["Sr", "8c", 0.2374, 0.2374, 0.2374], ["Al", "12d", 0.25, 0.5, 0], ["S", "2a", 0, 0, 0], ["O", "8c", 0.0899, 0.0899, 0.0899], ["O", "24g", 0.1588, 0.1588, 0.4902]], "relaxed_in": "r²SCAN", "starting_structure": "a calculated one from the Open Quantum Materials Database"}, "ground_state": {"method": "r²SCAN", "program": "our DFT code", "energy_above_hull_meV_per_atom": 9, "magnetic_order": "none"}, "notes_on_the_results": {"notes": ["There are imaginary modes at 3 of the 3 wavevectors that were calculated. The lowest calculated mode is 62i cm⁻¹ at N. It has 96% of its kinetic energy on O. O moves furthest. So the crystal would distort at 0 K, unless zero-point motion prevents it. Heat can make such a structure stable, which harmonic phonons can't show.", "The sums over the modes don't count as values, since they need every mode to be real. With every imaginary mode, which is 3.7% of all, taken as a real one of the same size, the sums over the zone give a mean frequency of 433 cm⁻¹, a zero-point energy of 80.5 meV per atom, and at 298 K an entropy of 19.9 and a heat capacity of 17.3 J/(K·mol of atoms). The lowest gap in the spectrum runs from 66 to 73 cm⁻¹.", "The remaining notes are on the crystal's structure and ground state.", "The crystal lies 9 meV per atom above another structure of this formula, in space group Aem2."]}, "run_times": {"this_property": ["Our DFT code, r²SCAN single point (27 atoms, 32 k-points): 19 s on 4 vCPUs (AMD EPYC).", "Our DFT code, r²SCAN single point, 39 runs: from 9 s (27 atoms, 32 k-points) to 35 s (54 atoms, 16 k-points) on 16 vCPUs, summing to 12 min.", "Our DFT code, r²SCAN DFPT permittivity and Born charges with their ground state (27 atoms, 3×3×3 k-mesh, further k-points of its own for the field's response): 16 s on 16 vCPUs (AMD EPYC).", "phonopy, phonon spectrum and thermal properties from given force constants (27 atoms): 4 s on 4 vCPUs (AMD EPYC).", "phonopy, phonon density of states from given force constants (27 atoms): 2 s on 4 vCPUs (AMD EPYC).", "phonopy, phonon dispersion from given force constants (27 atoms): 2 s on 4 vCPUs (AMD EPYC).", "Together these used 3.4 vCPU-hours."]}}